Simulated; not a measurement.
{"formula": "YMnC2", "space_group": "Amm2", "property": "plasma frequency and Fermi velocity", "method": {"name": "r²SCAN", "program": "The DFT code and BoltzTraP2 26.3.1", "known_error": "In our tests on 28 metals, its plasma frequencies missed the measured ones by 13% in the median and were mostly too high, most of all in the magnets Fe and FeSn, at 1.7 and 2.6 times the measured."}, "notes": ["BoltzTraP2 interpolated the bands from 622 irreducible k-points. The sums over the Fermi surface are at 300 K, without spin–orbit coupling. The plasma frequency is Drude's, unscreened. All electrons are taken to have one mean free path λ, which isn't calculated. Correlations that make electrons heavier are left out.", "These are the figures of the magnetic order that is given, and can change much with that order.", "The remaining notes are on the crystal's structure and ground state.", "r²SCAN can give a metal moments that are too large, or that the real one lacks, and can choose the wrong order."], "caution": "The crystal's structure or ground state is in some doubt; see the notes after the results.", "structure": {"cell": {"a": 3.623, "b": 4.636, "c": 6.084}, "sites": [["Y", "2a", 0, 0, 0], ["Mn", "2b", 0.5, 0, 0.4034], ["C", "4e", 0.5, 0.1524, 0.7138]], "relaxed_in": "r²SCAN", "starting_structure": "a calculated one from the Open Quantum Materials Database"}, "values": {"plasma_frequency_eV": 3.02, "rms_fermi_velocity_1e5_m_per_s": 3.87, "resistivity_times_mean_free_path_1e-16_ohm_m2": 21.7, "lowest_plasma_frequency_eV": 2.33, "highest_plasma_frequency_eV": 3.54, "resistivity_times_mean_free_path_along_best_axis_1e-16_ohm_m2": 16.9, "resistivity_times_mean_free_path_along_worst_axis_1e-16_ohm_m2": 33.8, "spin_polarisation_of_current_percent": -7}, "ground_state": {"method": "r²SCAN", "program": "dft", "energy_above_hull_meV_per_atom": 0, "magnetic_order": "ferromagnetic"}, "notes_on_the_results": {"notes": ["The plasma frequency is 3.54 eV along a, 3.06 along b and 2.33 along c, with a root mean square of 3.02.", "The resistivity times λ is 16.9 × 10⁻¹⁶ Ω m² along a, 20.2 along b and 33.8 along c, with a harmonic mean of 21.7.", "The mean plasma frequency is 2.05 eV for the majority spin and 2.21 eV for the minority spin, which add in squares. In these sums the two spins have 0.11 and 0.18 states per eV and atom, with root-mean-square velocities of 4.27 and 3.60 × 10⁵ m/s. With one relaxation time, the current's spin polarisation is 7%, in favour of the minority spin.", "The remaining notes are on the crystal's structure and ground state.", "Learned potentials relaxed some other structures of this formula and put them higher, and DFT didn't calculate them, so one may still be lower."]}, "run_times": {"this_property": ["r²SCAN single point with band energies, 3 runs (4 atoms, 4,320 k-points, spin-polarised): from 15 s (bands at 622 k-points) to 20 s (bands at 320 k-points) on 16 vCPUs (AMD EPYC), summing to 52 s.", "BoltzTraP2, band interpolation and Boltzmann transport, 2 runs (4 atoms, 4 bands): 5 s (240 irreducible k-points) and 6 s (622 irreducible k-points) on 4 vCPUs (AMD EPYC).", "Together these used 15 vCPU-minutes."]}}